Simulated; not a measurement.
{"formula": "La2Cu5Au5", "space_group": "Pmmm", "property": "Mössbauer parameters", "of": {"nucleus": "197Au"}, "method": {"name": "r²SCAN", "program": "dft", "known_error": "Those of linear gold(I) were 11 to 38% too small, and those of square-planar gold(III) up to 1.9 mm/s off, most of all where the measured one is near zero."}, "notes": ["Spin–orbit coupling is left out, which can move the gradients at and beside Au. In our tests it moved some heavy elements' by next to nothing, and Bi's in Bi₂Se₃ by over half.", "The line was fitted to shifts from −1.47 to +2.45 mm/s, so one outside that range may be further off."], "values": {"sites": {"Au1": {"isomer_shift_mm_per_s": null, "quadrupole_splitting_mm_per_s": 3.16, "Vzz_1e21_V_per_m2": 29.4, "asymmetry": 0.3, "Vzz_axis": "along b"}, "Au2": {"isomer_shift_mm_per_s": null, "quadrupole_splitting_mm_per_s": -1.91, "Vzz_1e21_V_per_m2": -17.9, "asymmetry": 0.22, "Vzz_axis": "along a"}, "Au3": {"isomer_shift_mm_per_s": null, "quadrupole_splitting_mm_per_s": -1.93, "Vzz_1e21_V_per_m2": -17.0, "asymmetry": 0.65, "Vzz_axis": "along a"}}}, "structure": {"cell": {"a": 4.351, "b": 5.284, "c": 9.606}, "sites": [["La", "1a", 0, 0, 0], ["La", "1g", 0, 0.5, 0.5], ["Cu", "1d", 0.5, 0, 0.5], ["Cu", "4v", 0.5, 0.2488, 0.2595], ["Au", "1f", 0.5, 0.5, 0], ["Au", "2q", 0, 0, 0.333], ["Au", "2r", 0, 0.5, 0.1825]], "relaxed_in": "r²SCAN", "starting_structure": "a calculated one from the Alexandria database"}, "ground_state": {"method": "r²SCAN", "program": "dft", "energy_above_hull_meV_per_atom": 78, "magnetic_order": "none"}, "notes_on_the_results": {"notes": ["The parameters are for atoms at rest. Velocities are for the γ ray of 77.3 keV. The splitting has the sign of eQVzz, for the ground level's tabulated quadrupole moment Q of +547 mb (Stone, IAEA, INDC(NDS)-0833, 2021). A site's number counts its element's sites in the structure's order.", "At Au1 the isomer shift comes out as +3.06 mm/s.", "At Au2 the isomer shift comes out as +4.21 mm/s.", "At Au3 the isomer shift comes out as +3.98 mm/s.", "By Löwdin's projections in the DFT code, Au1's d orbitals hold 9.70 electrons, and dxy + dx²−y² − (dxz + dyz)/2 − dz² is 0.00, with z along the axis of Vzz; Au2's d orbitals hold 9.65 electrons, and dxy + dx²−y² − (dxz + dyz)/2 − dz² is 0.00, with z along the axis of Vzz; Au3's d orbitals hold 9.65 electrons, and dxy + dx²−y² − (dxz + dyz)/2 − dz² is 0.00, with z along the axis of Vzz. These counts move charge from anions to cations, so they compare only between sites with like neighbours, and to about 0.03 electron. A positive imbalance makes Vzz more positive, but uneven p orbitals, which aren't counted, often outweigh it.", "The isomer shift is against a source in Pt, from the density at the nucleus by a straight line that is fitted to the measured shifts of 12 sites. It misses those by nearly a fifth of their range, so the shift isn't given as a value."]}, "run_times": {"this_property": ["r²SCAN single point with electric field gradients (12 atoms, 880 k-points): 3.4 min on 4 vCPUs (Intel Xeon).", "r²SCAN single point with electric field gradients on a coarser k-mesh as a check (12 atoms, 432 k-points): 45 s on 4 vCPUs (Intel Xeon).", "r²SCAN single point (12 atoms, 432 k-points): 19 s on 16 vCPUs (Intel Xeon).", "Together these used 22 vCPU-minutes."]}}